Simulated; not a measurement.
{"formula": "InCrTe3", "space_group": "P2_1/m", "property": "magnetic ground state among collinear orders", "method": {"name": "r²SCAN+rVV10", "program": "dft", "known_error": "On metals of V to Ni other than oxides and halides in our tests, it told rightly whether a magnet has a net moment or is an antiferromagnet in 82 of 96, made strong magnets' net moments 14% too large on average, and gave moments to 13 of 22 that have no magnetic order. Its competing phases and elements may have used any of our builds. Put on one zero, their energies agreed within 0.13 meV per atom in nine of ten, but about one magnetic run in fifty ended in another state."}, "notes": ["The moments are spins alone, and a site's is that within a sphere whose radius is about 0.4 of its atom's shortest bond.", "A label such as Te1 counts that element's sites, in the structure's order.", "The values with spin–orbit coupling rest on a further run, with no atom moved and the spins started along c. All the others leave it out.", "Plain r²SCAN's moments in the antiferromagnetic metals that we tested were about right where the measured ones are large, but 1 to 2 μB too high where those are about 2 μB or less. Plain r²SCAN also gives moments, small or large, to many metals that have no magnetic order."], "caution": "Some of these results are doubtful; see the notes after them.", "values": {"magnetic_order": "antiferromagnetic", "kind_of_order_is_decided_in_this_method": true, "net_moment_μB_per_formula_unit": 0.0, "site_moments_μB": {"Cr": [3.2, -3.2], "Te1": [0.06, -0.06], "Te2": [0.16, -0.16], "Te3": [0.13, -0.13]}, "with_spin_orbit": {"sizes_of_spin_moments_μB": {"Cr": 3.21, "Te": 0.11}}, "without_it_on_the_same_k_points": {"sizes_of_spin_moments_μB": {"Cr": 3.2, "Te": 0.12}}, "list_of_orders": [{"order": "the ground state's order (spins opposed in none of the Cr–Cr pairs at 3.99 Å, none at 6.91 Å and all at 7.18 Å)", "energy_meV_per_magnetic_atom": -1.6}, {"order": "spins opposed in none of the Cr–Cr pairs at 3.99 Å, all at 6.91 Å and all at 7.18 Å", "energy_meV_per_magnetic_atom": -0.4}, {"order": "parallel spins", "energy_meV_per_magnetic_atom": 0}, {"order": "spins opposed in none of the Cr–Cr pairs at 3.99 Å, all at 6.91 Å and none at 7.18 Å", "energy_meV_per_magnetic_atom": 0.2}, {"order": "spins opposed in all of the Cr–Cr pairs at 3.99 Å, all at 6.91 Å and all at 7.18 Å", "energy_meV_per_magnetic_atom": 15.9}]}, "structure": {"cell": {"a": 7.299, "b": 4.098, "c": 9.754, "beta": 90.71}, "sites": [["In", "2e", 0.0962, 0.25, 0.2737], ["Cr", "2e", 0.4176, 0.25, 0.6647], ["Te", "2e", 0.1222, 0.25, 0.8379], ["Te", "2e", 0.4525, 0.25, 0.1736], ["Te", "2e", 0.7254, 0.25, 0.502]], "relaxed_in": "r²SCAN+rVV10", "starting_structure": "a calculated one from the Alexandria database"}, "ground_state": {"method": "r²SCAN+rVV10", "program": "dft", "energy_above_hull_meV_per_atom": 66}, "notes_on_the_results": {"notes": ["By their coarse meshes of k-points, the list's energies can be several meV off.", "Spins are parallel out to 7.05 Å, and opposed in all of the Cr–Cr pairs at 7.16 Å and in all at 7.30 Å. The spins form (102) layers 2.0 Å apart, two up and two down.", "This is the lowest state found from ten collinear starts. The list's distances and energies, per Cr, are from rougher runs with fewer k-points, on the structure relaxed from parallel spins. With the two compared states relaxed and with the full k-points, this state lies 5.7 meV per Cr below parallel spins. The list leaves out further states, from +16.5 up.", "Spin–orbit coupling takes the ground state's density of states at the Fermi level from 0.16 to 0.23 per eV per atom."]}}